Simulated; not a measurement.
{"formula": "HfTiAl2", "space_group": "P4/mmm", "property": "magnetic moments under pressure", "method": {"name": "r²SCAN, from cells of slightly less and more volume with the shape and atoms relaxed, at 0 K", "program": "dft", "known_error": "In our tests of r²SCAN on three strongly magnetic metals, the net moment's fall with pressure was within 12% of the measured one in two of them, but three times too small in YFe₂, and in 29 crystals whose d ln m/d ln V was 1 or more, another meta-GGA found no magnetic order in half, and typically differed by a factor of two in the rest."}, "notes": ["The values leave out spin–orbit coupling."], "caution": "The crystal's structure or ground state is in some doubt; see the notes after the results.", "values": {"log_moment_slope_with_log_volume": 4.92, "hydrostatic_bulk_modulus_GPa": 113}, "structure": {"cell": {"a": 4.091, "c": 4.162}, "sites": [["Hf", "1a", 0, 0, 0], ["Ti", "1c", 0.5, 0.5, 0], ["Al", "2e", 0, 0.5, 0.5]], "relaxed_in": "r²SCAN", "starting_structure": "a calculated one from the Alexandria database"}, "ground_state": {"method": "r²SCAN", "program": "dft", "energy_above_hull_meV_per_atom": 54, "magnetic_order": "antiferromagnetic"}, "notes_on_the_results": {"notes": ["With 2% less and more volume (steps of 0.02 in ln V), and the shape and atoms relaxed, in the same magnetic order, the pressure changes by +2.35 and −2.18 GPa, which is a bulk modulus of 113 GPa. Each 1% of volume changes a by 0.32% and c by 0.37%.", "The integral of the spin density's size, which is 0.25 μB per atom, changes by −10.53% when squeezed and by +9.17% when stretched, so d ln m/d ln V is 4.92.", "The remaining notes are on the crystal's structure and ground state.", "Only some starts reach its moments, and DFT often gives such a metal moments that the real one lacks, so this one's may not be real.", "In its magnetic order, a distortion strains the crystal by up to 0.3%, which is averaged out in the structure that is given."]}, "run_times": {"this_property": ["r²SCAN relaxation in a fixed cell, 6 runs (8 atoms, 576 k-points, spin-polarised, 1 step): 10 to 31 s each on 16 vCPUs, summing to 2.0 min."]}}